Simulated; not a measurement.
{"formula": "La17Al4Si9N33", "space_group": "F-43m", "property": "orbital make-up of the electronic states", "method": {"name": "r²SCAN, with Löwdin's projections of the states", "program": "our DFT code", "known_error": "In our tests on 61 crystals, our DFT code and VASP agreed within 0.05 eV on a centre and 1 point on a share nine times in ten, but another choice of orbitals often changes a share by 10 to 60% of itself, and typically moves a centre by 0.1 eV, or by 0.3 for an early metal's d and 0.7 for a metal's p."}, "notes": ["Our DFT code projects the states on free atoms' orbitals, made orthogonal by Löwdin's method, and our own script averages over energy, so counts and shares are approximate.", "A shell's centre is the mean energy of the middle 80% of its filled states, over all its element's atoms, and its marks are the means around their 10% and 90% points. Its count includes its share of the bonds, so a formally empty shell has one too.", "What a shell has below the lowest energy that is counted, as in the 2s bands of N, O and F, is left out, so its count can be short.", "Energies are from the valence-band top, and states are counted down to −12 eV. A shell may have gaps between its marks, so its centre is a mean and needn't be a level. Weight in a distant band can pull a mark far out, and the centre too.", "The shares of the highest filled and the lowest empty state are means over any states that are degenerate with them. Those within 0.3 eV can differ, since a flatter band nearby can outweigh that state.", "The rest of the states lies in shells that aren't named, such as most elements' outer s, or in no orbital, as between the atoms. Most metals' empty p shells aren't projected on, so their neighbours' counts and shares take in part of that weight.", "The d shell of La is wide enough to take in part of the neighbours' states, so its weight in the filled states can be too high.", "The f shell of La is empty in the free atom, so its count is mixed in from other states, and its weight in the filled states depends much on the projection.", "r²SCAN puts the empty f levels of La too low, so their share of the lowest empty states can be too high.", "The remaining notes are on the crystal's structure and ground state.", "The gap in r²SCAN is typically 20 to 30% too narrow, by our tests."], "structure": {"cell": {"a": 15.404}, "sites": [["La", "4a", 0, 0, 0], ["La", "16e", 0.8373, 0.8373, 0.8373], ["La", "24f", 0.2423, 0, 0], ["La", "24g", 0.0421, 0.25, 0.25], ["Al", "16e", 0.4294, 0.4294, 0.4294], ["Si", "4c", 0.25, 0.25, 0.25], ["Si", "16e", 0.1172, 0.1172, 0.1172], ["Si", "16e", 0.6151, 0.6151, 0.6151], ["N", "4b", 0.5, 0.5, 0.5], ["N", "16e", 0.1849, 0.1849, 0.1849], ["N", "16e", 0.6797, 0.6797, 0.6797], ["N", "48h", 0.1387, 0.1387, 0.0092], ["N", "48h", 0.1382, 0.1382, 0.5051]], "relaxed_in": "r²SCAN", "starting_structure": "a calculated one from the Materials Project"}, "values": {"filled_shells": {"La 5d": {"electrons_per_atom": 1.3, "centre_eV": -2.28, "lower_mark_eV": -4.4, "upper_mark_eV": -0.8}, "La 4f": {"electrons_per_atom": 0.2, "centre_eV": -1.36, "lower_mark_eV": -3.8, "upper_mark_eV": -0.3}, "Al 3p": {"electrons_per_atom": 0.8, "centre_eV": -3.09, "lower_mark_eV": -5.0, "upper_mark_eV": -1.1}, "Si 3p": {"electrons_per_atom": 1.0, "centre_eV": -3.95, "lower_mark_eV": -6.3, "upper_mark_eV": -2.3}, "N 2p": {"electrons_per_atom": 4.2, "centre_eV": -2.14, "lower_mark_eV": -4.8, "upper_mark_eV": -0.6}}, "shares_within_0.3_eV_of_the_valence_band_top_percent": {"N 2p": 84, "La 5d": 6, "La 4f": 6, "the rest": 4}, "shares_within_0.3_eV_of_the_conduction_band_bottom_percent": {"La 5d": 79, "N 2p": 8, "La 4f": 7, "Si 3p": 2, "the rest": 4}, "shares_of_the_highest_filled_state_percent": {"N 2p": 87, "La 4f": 12, "the rest": 1}, "shares_of_the_lowest_empty_state_percent": {"La 5d": 81, "N 2p": 11, "La 4f": 2, "Al 3p": 1, "Si 3p": 1, "the rest": 4}}, "ground_state": {"method": "r²SCAN", "program": "our DFT code", "energy_above_hull_meV_per_atom": 3, "magnetic_order": "none"}, "run_times": {"this_property": ["Our DFT code, r²SCAN single point with density of states (63 atoms, 3×3×3 k-mesh, 7×7×7 k-mesh for the density of states): 3.4 min on 16 vCPUs (AMD EPYC)."]}}